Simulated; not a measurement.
{"formula": "Ba2YGaTe5", "space_group": "Cmc2_1", "property": "doping limits", "method": {"name": "r²SCAN+rVV10 supercells of the charged native defects, at one k-point, corrected for their size, and set against HSE06's band edges", "program": "VASP 6.6.1, with our DFT code for the band edges and the permittivity, and pydefect 0.10.1 for the correction", "known_error": "Where two crystals' limits differed by 0.75 eV or more, the one with the lower value had reached the higher measured carrier density in 26 of 26 p-type pairs, mostly against three oxides, and 36 of 47 n-type ones, and in wide gaps the limits can be too hopeful by 0.7 eV or more."}, "notes": ["A limit is the Fermi level at which the first of these native defects costs nothing, and says nothing of whether a dopant dissolves or is shallow.", "The remaining notes are on the crystal's structure and ground state.", "Without spin–orbit coupling, a narrow gap in r²SCAN+rVV10 of a compound of Sb, Te, Hg or Tl can be too wide as well as too narrow.", "With spin–orbit coupling a gap in r²SCAN+rVV10 is usually too narrow, so it needn't be nearer the real one than the gap without."], "values": {"host_band_gap_eV": 1.08, "p_type_limit_above_valence_band_eV": 0.04, "n_type_limit_below_conduction_band_eV": -0.46, "growth_for_these_limits": "the best for each doping"}, "structure": {"cell": {"a": 4.467, "b": 20.16, "c": 14.149}, "sites": [["Ba", "4a", 0, 0.1215, 0], ["Ba", "4a", 0, 0.1268, 0.3612], ["Y", "4a", 0, 0.204, 0.6625], ["Ga", "4a", 0, 0.4405, 0.2609], ["Te", "4a", 0, 0.0439, 0.653], ["Te", "4a", 0, 0.2969, 0.0175], ["Te", "4a", 0, 0.3126, 0.3168], ["Te", "4a", 0, 0.3518, 0.6795], ["Te", "4a", 0, 0.4984, 0.9207]], "relaxed_in": "r²SCAN+rVV10", "starting_structure": "a measured one from the Crystallography Open Database"}, "ground_state": {"method": "r²SCAN+rVV10", "program": "our DFT code", "energy_above_hull_meV_per_atom": 0, "magnetic_order": "none"}, "notes_on_the_results": {"notes": ["The limits are from vacancies of Ba, Y, Ga and Te; interstitial Ba, Y, Ga and Te; the antisites Te on Ba, Te on Y, Te on Ga, Ba on Te, Y on Te, Y on Ba, Ga on Te, Ga on Ba, Ba on Y and Ga on Y. Of the sites of Te, only three were calculated. Net charges are in brackets, with any spin. With its electrons paired, each is taken at its usual charges, or, if it has none, at growing charges of both signs, up to one that is too great for it, and beyond 4 only as far as its ions' full charges lead. Unpaired electrons are tried where one of those states has a level for them. A listed state needn't be the defect's stable one anywhere in the gap, and at a high charge may include carriers that the host traps beside it. The supercell has 54 atoms, and its images lie 12.1 Å apart. There, at one mean-value k-point, away from Γ, VASP relaxed 163 defect structures with PBEsol, and then, with r²SCAN+rVV10, each defect's best at each charge that it held. A relaxation stops, often at its first step in the second functional, once it is predicted to gain under 4 meV more in the first or 8 meV in the second, and that gain is counted. One that runs out of steps may have up to 50 meV left. The size correction (after Kumagai and Oba) uses a static permittivity of 13.4 to 14.4 by axis.", "Aligned by the mean electrostatic potential, HSE06's valence-band top lies 0.23 eV below r²SCAN+rVV10's, and its conduction-band bottom 0.17 eV above r²SCAN+rVV10's, whose gap is 0.68 eV with the supercell's settings. These values leave out spin–orbit coupling, which narrows the ground state's gap by 0.23 eV. The chemical potentials are bounded by the crystal's competing phases, calculated in our DFT code with r²SCAN+rVV10 at 0 K. Any lower form of its own formula is ignored.", "p-type limit: 0.04 eV, counted from the valence-band top into the gap. With the Fermi level there, Te on Y (+) and Y on Ba (+) cost nothing. By HSE06's edges that is too near the edge to tell whether p-type doping is hindered. This is in the growth that favours p-type doping most, with chemical potentials, counted from the elements at 0 K, of −4.18 eV for Ba, −4.29 eV for Y, −1.07 eV for Ga and −0.05 eV for Te, in equilibrium with solid BaTe from the Materials Project and solid BaGa₂Te₄ (structure by analogy). The limit depends on how stable solid BaGa₂Te₄ really is, for which only a predicted structure was used.", "In that growth, with the Fermi level at the valence-band top, the formation energies, in the order in which the donors would pin it, are −0.04 eV for Te on Y (+), −0.04 eV for Y on Ba (+), 0.12 eV for Te on Ga (+), 0.97 eV for interstitial Ga (3+), 0.75 eV for Te on Ba (2+), 1.05 eV for the Te vacancy (2+), 2.03 eV for interstitial Y (3+), 2.13 eV for Ga on Te (3+), 1.46 eV for interstitial Ga (2+, spin 1/2), 2.94 eV for Ba on Te (4+), 0.82 eV for Te on Ba (+, spin 1/2), 2.79 eV for Ba on Te (3+, spin 1/2), 4.72 eV for Y on Te (5+), 4.14 eV for Y on Te (4+, spin 1/2), 1.10 eV for Ga on Ba (+), 2.54 eV for interstitial Ba (2+), 3.91 eV for Y on Te (3+), 2.86 eV for Ba on Te (2+), 1.63 eV for interstitial Ga (+), 1.90 eV for the Te vacancy (+, spin 1/2), 4.03 eV for Y on Te (2+, spin 1/2), 2.57 eV for Ga on Te (+) and 4.29 eV for Y on Te (+). Where a defect costs more at a greater charge, by these energies it never takes that charge with the Fermi level in the gap. For a lower form of Ba on Te (2+), a lower form of Y on Te (3+), a lower form of Y on Te (5+) and Ga on Te (5+) there is only a rough estimate from PBEsol, by which each would pin the Fermi level later. Te on Y (+) has 6 Te at 2.88 to 3.23 Å, where Y had 6 Te at 2.99 to 3.23 Å.", "n-type limit: −0.46 eV, counted from the conduction-band bottom into the gap, and so inside the band. Only with the Fermi level there would the Ga vacancy (3−) cost nothing. This is in the growth that favours n-type doping most, with chemical potentials, counted from the elements at 0 K, of −3.59 eV for Ba, −3.40 eV for Y, −0.20 eV for Ga and −0.64 eV for Te, in equilibrium with solid BaTe from the Materials Project, solid BaY₂Te₄ from the Materials Project and solid GaTe from the Materials Project.", "In that growth, with the Fermi level at the conduction-band bottom, the formation energies, in the order in which the acceptors would pin it, are 1.39 eV for the Ga vacancy (3−), 1.14 eV for Ga on Y (2−), 1.30 eV for the Ba vacancy (2−), 2.24 eV for the Y vacancy (3−), 1.53 eV for the Ga vacancy (2−, spin 1/2), 0.83 eV for Ba on Y (−), 0.88 eV for Ga on Ba (−), 1.00 eV for Ga on Y (−, spin 1/2), 2.03 eV for the Te vacancy (2−), 2.37 eV for the Y vacancy (2−, spin 1/2), 3.04 eV for Te on Ba (2−), 1.88 eV for the Te vacancy (−, spin 1/2), 2.15 eV for the Ba vacancy (−, spin 1/2), 2.28 eV for Ga on Te (−) and 2.79 eV for Te on Ba (−, spin 1/2). Where a defect costs more at a greater charge, by these energies it never takes that charge with the Fermi level in the gap. For Ba on Te (2−), Y on Te (−) and Y on Te (3−) there is only a rough estimate from PBEsol, by which each would pin the Fermi level later. Around the Ga vacancy (3−), its 4 nearest Te (at first 2.58 to 2.72 Å away) move by up to 0.3 Å outwards.", "Te on Ba (4+), Te on Ba (3+), Te on Y (3+), Te on Y (2+), Te on Ga (3+) and Te on Ga (2+) are left out, since each doesn't hold that charge here, and takes electrons from the valence band or from distant atoms. Interstitial Te (2−), interstitial Te (−), Te on Ba (4−), Te on Ba (3−), Te on Y (−), Ba on Te (4−), Ba on Te (3−), Ga on Te (3−) and Ga on Te (2−) are left out, since each doesn't hold that charge here, and gives electrons to the conduction band or to distant atoms. Whether a defect holds a charge was tested only in PBEsol or r²SCAN, so a state that is left out might be held with the Fermi level between r²SCAN's band edge and HSE06's. Both limits lie beyond r²SCAN's own band edges, so such a state could pin the Fermi level sooner. A hole or an electron in a wide orbital that is made of a band's own states is taken to move with that band's edge from r²SCAN to HSE06. The formation energies above include that change, which is 0.17 eV for the Te vacancy (+, spin 1/2), 0.23 eV for the Ba vacancy (−, spin 1/2) and 0.33 eV for Ga on Te (−)."]}, "run_times": {"this_property": ["Our DFT code, r²SCAN single point (18 atoms, 20 k-points): 29 s on 4 vCPUs (AMD EPYC).", "Our DFT code, r²SCAN single point (18 atoms, 81 k-points): 22 s on 16 vCPUs (AMD EPYC).", "Our DFT code, r²SCAN single point with band energies, 2 runs (18 atoms, 40 k-points): 23 s (bands at 16 k-points) and 54 s (bands at 66 k-points) on 16 vCPUs (AMD EPYC).", "Our DFT code, r²SCAN single point with band energies (18 atoms, 40 k-points, bands at 4 k-points): 37 s on 4 vCPUs (AMD EPYC 9R45).", "Our DFT code, HSE06 single point with band energies (18 atoms, 24 k-points, bands at 1 k-point): 4.0 min on 32 vCPUs (AMD EPYC).", "Our DFT code, r²SCAN DFPT Γ-point phonons, permittivity and Born charges with their ground state (18 atoms, 81 k-points, further k-points of its own for the field's response): 16 s on one H100 GPU.", "pydefect, finite-size charge corrections, 201 runs: 2 to 4 s each on 4 vCPUs (AMD EPYC), summing to 8.2 min.", "Its runs, timed or not, include those on the perfect crystal, and any on an element, but not those behind its hull of competing phases."]}}